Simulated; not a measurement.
{"step": "cyclo[CH2CH2CH2CH2CHCH]* → cyclo[CH2CH2CH2CHCHCH]* + H*", "face": "Mo₅Si₃(110)", "about": "Part of a network of reactions for the thermal atomic layer deposition of Mo5Si3 on itself. The slab was cut from the crystal at rev-vdW-DF2's lattice (a = 9.661, c = 4.905 Å), and is 6.8 Å thick, with its lowest 39% of atoms held and Si outermost. In rev-vdW-DF2 it had the lowest surface energy of 18 endings of 3 low-index faces that aren't polar, each in its smallest cell, at chemical potentials midway between those of the film's equilibria with its two neighbouring solids. In rev-vdW-DF2's tests of this slab with Cl, CO and an adatom, a finer k-mesh than the energies' moved an energy of adsorption by up to 0.01 eV (0.7%), a wider cell (where the site was the same) by 0.010 eV (0.5%), and more held layers by 0.11 eV (5.8%), where the percentages are of those energies' mean size.", "method": "Plane-wave PAW DFT in our DFT code. rev-vdW-DF2 made the structures and vibrations, from starts that learned potentials proposed, and r²SCAN+rVV10, optB88-vdW and RPBE are single points on those structures. optB88-vdW is close kin to rev-vdW-DF2, so their agreement shows little, and RPBE has no dispersion, so it binds large fragments too weakly. A star marks what is adsorbed. Each fragment is alone in its cell on a clean face, where a film that grows is crowded and rough. Energies are electronic, with no zero-point energy unless they say so. The slab is Mo30Si24, with its lowest 21 atoms held, in a cell of 1.01 nm² by 25 Å, with a dipole correction. Its k-mesh is 2×2 shifted for structures and 3×3 for energies, which are extrapolated from a Gaussian smearing of 0.2 eV. Each energy had a search for lower electronic states. rev-vdW-DF2's also tested for a magnet, and the other methods have spin only where it found one. Wavenumbers are with the slab held still, so by the reduced mass the stretch of a bond to one of its atoms is too low, by up to about half where that atom is much the lighter. Reactants and products are each at their lowest found, and apart, from runs that aren't among those timed here. Free molecules and solids were relaxed in rev-vdW-DF2 too, in cells and meshes of their own, and each method has one cutoff for them and the slab. Atoms count as bonded within 1.22 times the sum of their covalent radii plus 0.1 Å, and hollows of different stacking aren't told apart.", "search": "The learned potential PET-MAD began 18 scans and 40 guesses with the bonds half made, and refined the lowest, which it also tried at 24 other places. Another learned potential climbed from 32 copies of the lowest tops. DFT tried 1 of the lowest paths, and a lower one may exist. Moves between sites and conformers are taken to be faster than the step. One calculator jumped between all these structures, which is the likely cause of any warning on its trajectory's energy.", "known_errors": ["Against 15 barriers of small molecules on Ru, Rh, Ir and NiAl, derived from measurements (three are those of functionals that match molecular beams, one of them RPBE), the mean absolute error was 0.41 eV (46% of the mean size) in rev-vdW-DF2, 0.50 (55%) in r²SCAN+rVV10, 0.35 (39%) in optB88-vdW and 0.16 (18%) in RPBE. On average rev-vdW-DF2 put the 7 from the gas 0.56 eV (77%) too low, the 5 splittings on the surface 0.29 eV (31%) too low and the 3 recombinations 0.28 eV (22%) too high. In rev-vdW-DF2, 29 differences between them of over 0.2 eV (0.87 on average) were 58% off, and 86% had the right sign. So rev-vdW-DF2 missed our pass mark (0.2 eV and 25%, with differences under 50% off and 85% right in sign). RPBE met it. Trends between faces are barely tested. No measured case had a halogen, a precursor or a large ligand, or was on Mo or a silicide.", "A random 162 steps were searched again on PET-MAD alone, about three times as hard and from another seed. In rev-vdW-DF2 its top was over 0.1 eV lower (about 14% of a typical barrier) in 24, and that much higher in 11. Only 10 of the lower ones were converged saddles that lead to the products, and those were at most 0.5 eV lower.", "As a test of the program alone, VASP made r²SCAN+rVV10 single points on the same structures for 1099 steps of smaller fragments without spin. Its barriers differed from our DFT code's by a mean 0.004 eV (0.6% of their mean size), and by at most 0.03."], "outcome": "The top is a saddle that was converged on DFT's forces, with a negative curvature along its mode. DFT relaxations from its two sides gave the structures before and after it. Those could stop at 0.05 eV/Å, so either may be a shelf and no true minimum.", "top_above_the_reactants_eV": {"rev-vdW-DF2": 0.76, "r²SCAN+rVV10": 0.82, "optB88-vdW": 0.83, "RPBE": 0.97, "range": "0.21 eV, 25% of their mean size (0.07 eV without RPBE)"}, "top_above_the_free_molecule_eV": {"rev-vdW-DF2": -0.69, "r²SCAN+rVV10": -0.78, "optB88-vdW": -0.61, "RPBE": 0.64, "range": "1.42 eV, 209% of their mean size (0.17 eV without RPBE)", "signs": "differ, but only by RPBE's"}, "reaction_energy_eV": {"rev-vdW-DF2": 0.19, "r²SCAN+rVV10": 0.23, "optB88-vdW": 0.22, "RPBE": 0.43, "range": "0.24 eV, 90% of their mean size (0.04 eV without RPBE)", "signs": "agree"}, "rates": {"about": "By transition-state theory, at kT/h over the highest in free energy of the top and the two sides, with no tunnelling, diffusion or count of equivalent paths. Where two fragments meet, a constant is per site, and is to be multiplied by both coverages. The adsorbate's atoms vibrate harmonically on a rigid slab, with imaginary modes and those under 50 cm⁻¹ raised to that, which understates the entropy of what is loosely bound.", "°C": [200, 300, 400], "forward": {"rev-vdW-DF2_zero_point_change_to_the_top_eV": -0.15, "rev-vdW-DF2_prefactor_over_the_top_at_300_°C_per_s": "2.5e+12", "log10_rate_constant_per_s": {"rev-vdW-DF2": [5.9, 7.0, 7.9], "r²SCAN+rVV10": [5.2, 6.5, 7.4], "optB88-vdW": [5.0, 6.4, 7.3], "RPBE": [3.6, 5.2, 6.3], "range": [2.3, 1.8, 1.6], "range_without_RPBE": [0.9, 0.6, 0.6]}}, "backward": {"rev-vdW-DF2_zero_point_change_to_the_top_eV": -0.02, "rev-vdW-DF2_prefactor_over_the_top_at_300_°C_per_s": "9.6e+12", "log10_rate_constant_per_s": {"rev-vdW-DF2": [7.1, 8.1, 8.9], "r²SCAN+rVV10": [6.8, 7.9, 8.7], "optB88-vdW": [6.6, 7.8, 8.6], "RPBE": [7.4, 8.4, 9.1], "range": [0.8, 0.6, 0.5], "range_without_RPBE": [0.5, 0.3, 0.3]}}, "from_the_gas": {"about": "Of an ideal gas that is trapped at every collision, and then either leaves or takes this step, on 15 sites a nm².", "collisions_per_site_and_s_at_10_Pa": [8900.0, 8100.0, 7500.0], "log10_chance_per_collision": {"rev-vdW-DF2": [0.0, 0.0, -0.1], "r²SCAN+rVV10": [0.0, 0.0, 0.0], "optB88-vdW": [0.0, -0.1, -0.4], "RPBE": [-11.5, -10.4, -9.5], "range": [11.5, 10.4, 9.5], "range_without_RPBE": [0.0, 0.1, 0.4]}}}, "in_rev-vdW-DF2": {"apart": {"cyclo[CH2CH2CH2CH2CHCH]*": "C to 1 Si (×2)", "cyclo[CH2CH2CH2CHCHCH]*": "C to 1 Si (×2); C to 1 Mo", "H*": "H to 2 Mo"}, "along_the_path": {"before": {"eV_against_the_top_on_the_structures_mesh": -0.73, "parting_C14–H15_Å": 1.13, "bonded": "C to 1 Si (×2)"}, "top": {"eV_against_the_top_on_the_structures_mesh": 0.0, "parting_C14–H15_Å": 1.57, "bonded": "C to 1 Si (×2); C to 1 Mo; H to 2 Mo"}, "after": {"eV_against_the_top_on_the_structures_mesh": -0.26, "parting_C14–H15_Å": 2.15, "bonded": "C to 1 Si (×2); C to 1 Mo; H to 2 Mo"}}, "at_the_top": {"bonds_to_the_slab_Å": {"C1–Si(s)": [1.92], "C3–Si(s)": [1.92], "C14–Mo(s)": [2.53], "H15–Mo(s)": [1.78, 2.16]}, "own_bonds_Å": {"C1–C3": 1.54, "C3–C5": 1.53, "C5–C8": 1.53, "C8–C11": 1.53, "C1–C14": 1.54, "C11–C14": 1.53}, "bader_charge_e": -1.45, "bader_charges_e": {"C1": -0.6, "C3": -0.6, "C5": 0.05, "C8": 0.04, "C11": 0.04, "C14": -0.17}, "work_function_eV": {"clean": 4.92, "with_it": 4.24}, "d_band_centre_of_the_bonded_atoms_when_clean_eV": -0.32, "largest_move_of_a_slab_atom_Å": 0.14, "wavenumbers_cm-1": "920i 78 105 165 196 272 311 355 459 466 480 589 662 692 789 835 845 873 921 986 998 1028 1038 1072 1076 1104 1131 1160 1214 1241 1265 1275 1310 1327 1335 1417 1423 1430 1760 2859 2879 2892 2909 2919 2940 2942 2951 2969", "structure_Å": "C1 0.00 0.00 1.73; H2 -0.32 0.60 2.61; C3 1.45 -0.47 1.88; H4 2.10 0.39 2.14; C5 1.64 -1.59 2.91; H6 2.69 -1.94 2.90; H7 1.46 -1.17 3.92; C8 0.68 -2.76 2.67; H9 0.78 -3.51 3.47; H10 0.94 -3.27 1.73; C11 -0.76 -2.26 2.60; H12 -1.46 -3.11 2.44; H13 -1.04 -1.81 3.57; C14 -0.96 -1.19 1.53; H15 -1.37 -2.28 0.47; H16 -1.99 -0.81 1.55; Si(s) -0.03 0.93 0.05; Si(s) 1.90 -0.86 0.06; Mo(s) -0.56 -1.56 -0.94; Mo(s) -2.36 -3.52 -1.00"}}, "notes": ["No barrier was sought between the gas and its adsorbed state."], "run_times": ["a search for a fragment's poses with the learned potential PET-MAD (70 atoms): 728 s on 16 vCPUs (Intel Xeon).", "a search for a step's saddles with the learned potential PET-MAD (70 atoms): 1,437 s on 16 vCPUs (AMD EPYC).", "rev-vdW-DF2 search for a saddle and its ends in our DFT code, with the learned potential PET-MAD choosing the steps (70 atoms): 385 s on 16 vCPUs (Intel Xeon).", "rev-vdW-DF2 relaxation of a slab in our DFT code (54 atoms): 20 s on 16 vCPUs (AMD EPYC).", "rev-vdW-DF2 single point on a slab in our DFT code, with a search for lower electronic states, 3 runs (54 to 70 atoms): 17 to 260 s each on 16 vCPUs (AMD EPYC, Intel Xeon).", "r²SCAN+rVV10 single point on a slab in our DFT code, with a search for lower electronic states, 2 runs (54 to 70 atoms): 51 to 127 s each on 16 vCPUs (AMD EPYC).", "optB88-vdW single point on a slab in our DFT code, with a search for lower electronic states, 2 runs (54 to 70 atoms): 41 to 49 s each on 16 vCPUs (AMD EPYC, Intel Xeon).", "RPBE single point on a slab in our DFT code, with a search for lower electronic states, 2 runs (54 to 70 atoms): 39 to 41 s each on 16 vCPUs (AMD EPYC, Intel Xeon).", "searches for saddles and their ends with a learned potential, and not DFT (70 atoms): 6 s on one shared H100.", "rev-vdW-DF2 force constants of an adsorbate by finite differences in our DFT code, 3 runs (70 atoms): 408 to 1,042 s each on 16 vCPUs (AMD EPYC, Intel Xeon)."]}